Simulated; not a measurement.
{"film": "Rh", "face": "Rh(111)", "precursor": "Rh(cod)Cp", "co_reactants": ["CH3CH2OH"], "abbreviations": {"cod": "1,5-cyclooctadiene, C8H12", "CpH": "cyclopentadiene, C5H6", "Cp": "cyclopentadienyl, C5H5"}, "about": "A calculated cycle of thermal atomic layer deposition (ALD), in growth on one face of the film itself, so it says nothing of nucleation on another material. Its values are calculated, and use a measurement only where they say so. The precursor and the process may never have been tried, and volatility wasn't calculated. * marks an adsorbed species, (g) a gas and (s) a solid. Formulas show which atoms are joined, and no multiple bonds.", "caveat": "In rev-vdW-DF2's tests of this slab with Cl, CO and an adatom, a finer k-mesh than the energies' moved an energy of adsorption by up to 0.01 eV (0.6%), a wider cell (where the site was the same) by 0.04 eV (2.1%), and more held layers by 0.06 eV (3.0%), where the percentages are of those energies' mean size. The clean slab has no moment in rev-vdW-DF2, but r²SCAN+rVV10 has a magnetic state that is 3 meV an atom lower, which isn't used.", "series": ["Thermal ALD on Rh(111) with CH3CH2OH, in which the metal's precursor changes", "Thermal ALD on Rh(111) from Rh(cod)Cp, in which the co-reactant changes", "Thermal ALD from Rh(cod)Cp and CH3CH2OH, in which the film or its face changes"], "conditions": "Rh(cod)Cp at 10 Pa for 2 s, then CH3CH2OH at 100 Pa for 10 s, each followed by 5 s in vacuum.", "method": {"slab": "The slab was cut from the crystal at rev-vdW-DF2's lattice (a = 3.811 Å), and is 6.6 Å thick, with its lowest 50% of atoms held.", "dft": "Plane-wave PAW DFT in our DFT code. Each adsorbed fragment and each step was calculated alone on a slab about 11 to 14 Å wide. Learned potentials proposed poses and paths, and rev-vdW-DF2 gave the structures and the adsorbates' harmonic vibrations. r²SCAN+rVV10, optB88-vdW and RPBE are single points on those. optB88-vdW is close kin to rev-vdW-DF2, so their agreement shows little. RPBE has no dispersion, and can leave a molecule unbound on those structures, which acts as a false barrier to its landing, so its kinetics means little for bulky precursors.", "network": "The steps were listed by rule: the loss of each ligand, the scissions of small fragments, chosen transfers of H and of ligands, and the ways to volatile products. A step outside that list may be faster. A metal complex or silane that any of our cycles doses is taken only in the pose in which it lands, even where a step makes it on the face. Some have a form that is lower by 0.2 to about 2 eV, so such a step can be far too slow. A larger ligand breaks down only by the one or two routes that a rough search with the learned potential PET-MAD found easiest, and takes H in one order. That choice matters: for one Ru precursor, adding other cycles' carbon fragments cut the growth 7 to 600 times, and the precursor's own deposition thousands of times.", "rates": "Harmonic transition-state theory, on the adsorbates' own modes less a saddle's lowest, with those under 50 cm⁻¹ raised to that, and ideal gases with their full entropy. There's no tunnelling, and equivalent paths count once. Diffusion and a molecule's landing in its adsorbed state are assumed to have no barrier. An atom joins or leaves a solid, with no barrier, as a bare adatom. On a flat face a lone one usually lies well above the solid, so the last ligand may leave more easily at a real step or island. A metal atom can also do so with one of the face's O, as at a kink, and in a further run with one halogen. Either can give etching, which may or may not be real. Where DFT's layers of a compound film's own elements, or of Al or Zn, gather into islands, atoms also pass straight between those and the solids, which can speed etching as well as growth, though a step's values are a lone adatom's. Other atoms first have to leave theirs.", "simulation": "Our own mean-field rate equations, with 15 sites a nm² and nothing fitted to measurements, ran from the clean face for up to 100 cycles. Residues can go on building up for thousands, so even a growth that isn't marked as still changing may later fall, or stop. By-products never return, one with a metal, Si or B but no C or H leaves no faster than its vapour pressure in that functional allows (where it isn't also a reactant, and the calculated solids and 100 Pa of O2 can make it up; RPBE's is often many powers of ten above the others', and can give false etching), and the face keeps its structure. In a cycle, residues stay on top and block the face, and a solid that their chemical potentials favour is only noted. The precursor was also run by itself, on the steps that all its cycles on this face share, and once more with its metal's carbides, nitrides, oxides and phosphides free to grow and one atomic layer of the film within reach. Any carbon of its own can also become graphite, with no barrier, in a third such run, and in no other. In those three its own O, and its N except on a nitride, are crowded as its other fragments are. No other solid has a surface of its own, so the model can miss the growth of an oxide that ends a real window. The cycles ended sooner only where they repeated exactly, or were very slow to integrate. Any others are marked as still changing if their deposit varied by over 5% plus 0.005 atoms a nm² in the last 30, unless they swing. A swing's mean can depend on the time steps. Bare foreign adatoms that are under 1e-20 a site name no solid, unless the face also holds islands of them, or bare carbon chains.", "crowding": "A fragment's binding weakens as in DFT's layers of it, or of one with the same two or more atoms other than H, and steeply beyond the densest, which a small cell can make too sharp for a large ligand. Any other, and NH3, is raised by the layer's spreading pressure times its van der Waals footprint, and if it's volatile by at most its binding. Any attraction in DFT's layers is left out, unless single atoms gather into islands. A gas with a calculated vapour pressure counts as volatile above 1e-4 Pa, a sharp switch that can itself start or stop the growth. Only this cycle's own layers lend their curves, so another cycle on this face may crowd the same fragment differently. A molecule that may lie on top of the layer takes almost no room, so one that evaporates slowly can pile up past a layer. A metal complex's saddle is raised as its reactants are, and any other by the mean of its two sides. There are no hydrogen bonds between unlike species, so NH3 and H2O are hindered too much. In 5678 of our rev-vdW-DF2 calculations of a fragment or a saddle in a layer of another, made after this rule was chosen, the mean rise was 0.52 eV, and 0.80 eV by this rule, whose mean error was 0.50 eV (77% of the rises' mean size). 40% of those layers were of O, CO, Cl or F, and 75% on pure metals. A full layer can jam, since a step's products need their whole size in it, which can give a false lack of growth. Growth can be very sensitive to those sizes: making one residue 7% smaller cut one cycle's a hundredfold, and giving fragments that differ only in H their own sizes, in place of one, moved some onsets by over 200 K, in several functionals alike. The model also assumes that H crowds only H, that bare metal atoms crowd only each other, that a co-reactant's own O, N, halogen, Si, B, Al or Zn species crowd only each other (but for O beside a halide or oxide precursor), and that all the rest crowd each other. In DFT's layers those groups do crowd each other. The assumption stands in for a real layer's defects and for reactions on top of it, so the groups' amounts can add up to more than a real face holds. One further run has a single group. Where a layer was calculated in two cells, and its lone fragment binds more strongly in the wider one than in the narrower, that gain counts as part of the crowding here, also for the fragments that take its curve, and so isn't in the printed steps."}, "checks_against_measurements": ["This model missed our pass mark against published processes (70% of each outcome right, and temperatures within 50 K, better than guessing their median and 75% in order). So did an earlier version, whose cases guided its changes. It ran at its own doses, on flat faces, and is fitted to no case, but wasn't built blind to any. Growth counted, self-limited or not, at any temperature that the paper tried, unless one foreign solid stayed favoured. The figures are rev-vdW-DF2's. Its new cases are too few for a pass. Of 6 processes that grew the metal, it grew it in 3, but all of those are just old cases with one more dose. In 6 that grew an oxide or a nitride, it grew no metal, but nothing else either. For 7 precursors, its temperatures of decomposition were a mean 219 K from the published ones (42% of the absolute temperature; +162 K with its sign), or 120 K (23%; +40 K) if their carbon can become graphite, against 85 K for guessing their median. Many of the published ones are only upper bounds, and one is disputed. On the old cases, which are no test of the changes, it grew the metal in 19 of the 24 that did (RPBE in 4, and rev-vdW-DF2 in 2 if every adsorbate crowds every other), and wrongly in 3 of the 11 that didn't. It was off by 78 K (16%; +58 K) in 18 lowest reported temperatures of growth, against 47 K for guessing, and by 267 K (50%; +255 K) in 8 of decomposition, or 126 K (24%; +37 K) with graphite, against 86 K. Temperatures outside 50 to 650 °C count as those ends, and without graphite 9 of the 15 precursors didn't decompose below 650 °C. Most of the processes that grew the metal burn the ligands of Ru, Rh or Ir, and none confirms the model's growth from a chloride, or of a silicide or an aluminide.", "Against the tabulated enthalpies of 26 whole reactions of 12 precursors (halides, carbonyls and RuO₄), for each molecule of precursor, the mean absolute error was 1.57 eV (47% of the mean size) in rev-vdW-DF2, 1.59 (47%) in r²SCAN+rVV10, 1.94 (57%) in optB88-vdW and 1.76 (52%) in RPBE. Every one was too far uphill in every method, so the methods' spread doesn't show this error. VASP repeated three of them in all but RPBE, and was a further 0.05 to 0.36 eV uphill (2% to 13% of the error). In rev-vdW-DF2, 93 differences between them of over 0.3 eV (5.1 on average) were 15% off, and 95% had the right sign. So rev-vdW-DF2 missed our pass mark (0.5 eV and 15%). For 3 that burn two precursors' ligands, the mean absolute error was 5.53 eV (8.9% of the mean size) in rev-vdW-DF2, 4.46 (7.1%) in r²SCAN+rVV10, 5.67 (9.1%) in optB88-vdW and 4.88 (7.8%) in RPBE. So rev-vdW-DF2 missed our pass mark (the same).", "Against 15 barriers of small molecules on Ru, Rh, Ir and NiAl, derived from measurements (three are those of functionals that match molecular beams, one of them RPBE), the mean absolute error was 0.41 eV (46% of the mean size) in rev-vdW-DF2, 0.50 (55%) in r²SCAN+rVV10, 0.35 (39%) in optB88-vdW and 0.16 (18%) in RPBE. On average rev-vdW-DF2 put the 7 from the gas 0.56 eV (77%) too low, the 5 splittings on the surface 0.29 eV (31%) too low and the 3 recombinations 0.28 eV (22%) too high. In rev-vdW-DF2, 29 differences between them of over 0.2 eV (0.87 on average) were 58% off, and 86% had the right sign. So rev-vdW-DF2 missed our pass mark (0.2 eV and 25%, with differences under 50% off and 85% right in sign). RPBE met it. Trends between faces are barely tested. No measured case had a halogen, a precursor or a large ligand, or was on Mo or a silicide.", "Against 9 binding energies of H, O and small molecules on Ru, Rh and Ir, derived from measurements, the mean absolute error was 0.33 eV (29% of the mean size) in rev-vdW-DF2, 0.49 (43%) in r²SCAN+rVV10, 0.33 (29%) in optB88-vdW and 0.29 (25%) in RPBE. In rev-vdW-DF2, all of them were too strong. RPBE's error is mostly that of NH₃ and two alkanes, which it binds too weakly or not at all. In rev-vdW-DF2, 7 differences between them of over 0.2 eV (0.61 on average) were 25% off, and 100% had the right sign. So rev-vdW-DF2 missed our pass mark (0.2 eV and 25%, with differences under 50% off and 85% right in sign). Trends between faces are barely tested. No measured case had a halogen, a precursor or a large ligand, or was on Mo or a compound."], "this_network": {"fragments": 90, "steps": {"with a saddle": 122, "with no saddle on their lowest proposed path": 1, "with an estimated top": 3}, "layers": 13}, "how_steps_are_given": "Each functional's list is the reaction energy and the barrier (electronic, in eV), and log10 of the rate constant per second at 200, 300 and 400 °C. All are for the bare face, and count from reactants that lie apart, so crowding changes them. A rate is the constant times each reactant's coverage, and a landing's is for one site at its dose's pressure. The bonds and the prefactor are rev-vdW-DF2's, and the prefactor goes with the electronic barrier at 300 °C. The lists of fastest steps rank only scissions, chosen transfers and desorption, and not additions or most other reverse steps, which may be faster.", "cycle": {"simulation": "rev-vdW-DF2's at 400 °C", "outcome": "no growth of Rh, with solid C favoured", "route": "A closed route for one unit of film, which doesn't run at any useful rate. It's pieced together from the commonest steps in any of that simulation's cycles, with a preference for taking up a co-reactant and for ordinary by-products.", "net": {"reaction": "Rh(cod)Cp(g) + 1/4 CH3CH2OH(g) → Rh(s) + cod(g) + CpH(g) + 1/4 CH2CO(g)", "electronic energy, and free energy at 200, 300 and 400 °C with each gas at 1 bar, in eV": {"rev-vdW-DF2": [0.8, -0.18, -0.38, -0.56], "r²SCAN+rVV10": [0.97, -0.02, -0.21, -0.4], "optB88-vdW": [0.7, -0.28, -0.48, -0.66], "RPBE": [0.46, -0.52, -0.72, -0.9]}, "agreement": "The functionals agree on the sign at 300 °C, where they differ by up to 0.51 eV, or 114% of its mean size.", "by_other_methods": {"about": "Enthalpy at 298 K, partly from measurement. The gases and the solid's free atoms are in each method, in Gaussians, with rev-vdW-DF2's vibrations. The atoms condense by their elements' measured enthalpies of sublimation (CRC Handbook, 2000), and a compound forms from its elements in rev-vdW-DF2. It has no spin–orbit coupling, whose lowering of a heavy atom would put deposition further downhill. No rate or simulation uses it. Against the tabulated enthalpies of 12 reductions of gaseous halides and oxides by H₂, the mean absolute error was 0.46 eV (20% of the mean size) in ωB97M-V, 0.55 (23%) in ωB97M(2) and 0.35 (15%) in CCSD(T). So ωB97M-V missed our pass mark (0.5 eV and 15%). On the 26 reactions by which the slabs' methods were checked, the mean absolute error was 0.72 eV (21% of the mean size) in ωB97M-V, 0.85 (25%) in ωB97M(2) and 0.32 (9.4%) in CCSD(T). On the 3 that burn ligands, the mean absolute error was 1.68 eV (2.7% of the mean size) in ωB97M-V, 1.68 (2.7%) in ωB97M(2) and 0.32 (2.1%) in CCSD(T) (on the 1 that gave a value). No scored case had Rh or Ir.", "enthalpy_at_25_°C_eV": {"CCSD(T)": 0.84, "ωB97M-V": 0.29, "ωB97M(2)": 1.08}}}, "doses": [{"dose": "Rh(cod)Cp", "sum": "Rh(cod)Cp(g) + H* → Rh(s) + cod(g) + CpH(g)", "steps": [{"step": "Rh(cod)Cp(g) → Rh(cod)(Cp)*", "rev-vdW-DF2": [-1.54, 0.0, 3.7, 3.6, 3.6], "r²SCAN+rVV10": [-1.93, 0.0, 3.7, 3.6, 3.6], "optB88-vdW": [-1.51, 0.0, 3.7, 3.6, 3.6], "RPBE": [0.18, 0.18, -3.3, -2.9, -2.5]}, {"step": "Rh(cod)(Cp)* → Rh(cyclo[CCHCHCHCH])(cod)* + H*", "rev-vdW-DF2": [-1.94, 0.51, 8.7, 9.4, 10.0], "r²SCAN+rVV10": [-2.09, 0.53, 8.5, 9.3, 9.8], "optB88-vdW": [-1.91, 0.46, 9.2, 9.8, 10.3], "RPBE": [-1.05, 0.65, 7.2, 8.2, 8.9], "bonds_at_the_saddle": "C–H 1.43 Å", "log10_prefactor": 13.9}, {"step": "Rh(cyclo[CCHCHCHCH])(cod)* → Rh(cod)* + cyclo[CCHCHCHCH]*", "rev-vdW-DF2": [0.57, 0.72, 5.7, 7.0, 7.9], "r²SCAN+rVV10": [0.56, 0.74, 5.5, 6.8, 7.8], "optB88-vdW": [0.55, 0.67, 6.2, 7.4, 8.3], "RPBE": [0.36, 0.54, 7.6, 8.6, 9.2], "bonds_at_the_saddle": "Rh–C 3.29 Å", "log10_prefactor": 13.3}, {"step": "Rh(cod)* → Rh* + cod*", "note": "Its top is the highest of several saddles.", "rev-vdW-DF2": [0.93, 1.46, -2.6, 0.0, 1.8], "r²SCAN+rVV10": [0.78, 1.32, -1.0, 1.3, 2.9], "optB88-vdW": [1.02, 1.5, -3.0, -0.3, 1.5], "RPBE": [1.67, 2.2, -10.4, -6.4, -3.7], "bonds_at_the_saddle": "Rh–C 2.52 Å", "log10_prefactor": 12.9}, {"step": "cod* → cod(g)", "rev-vdW-DF2": [2.06, 2.06, -3.5, 0.4, 3.1], "r²SCAN+rVV10": [2.57, 2.57, -9.0, -4.1, -0.8], "optB88-vdW": [1.95, 1.95, -2.3, 1.3, 3.9], "RPBE": [-0.06, 0.0, 13.0, 13.1, 13.1], "log10_prefactor": 18.5}, {"step": "cyclo[CCHCHCHCH]* + H* → (Cp)*", "rev-vdW-DF2": [-0.69, 0.45, 8.5, 9.4, 10.0], "r²SCAN+rVV10": [-0.66, 0.5, 8.0, 8.9, 9.6], "optB88-vdW": [-0.74, 0.44, 8.5, 9.4, 10.0], "RPBE": [-0.74, 0.44, 8.5, 9.4, 10.0], "bonds_at_the_saddle": "C–H 1.71 Å", "log10_prefactor": 13.3}, {"step": "(Cp)* + H* → CpH*", "rev-vdW-DF2": [0.63, 0.9, 3.4, 5.1, 6.3], "r²SCAN+rVV10": [0.73, 0.96, 2.8, 4.7, 5.9], "optB88-vdW": [0.55, 0.93, 3.2, 4.9, 6.2], "RPBE": [0.53, 0.89, 3.6, 5.3, 6.4], "bonds_at_the_saddle": "C–H 1.48 Å", "log10_prefactor": 13.1}, {"step": "CpH* → CpH(g)", "rev-vdW-DF2": [2.29, 2.29, -6.0, -1.8, 1.1], "r²SCAN+rVV10": [2.66, 2.66, -9.9, -5.1, -1.7], "optB88-vdW": [2.19, 2.19, -4.9, -1.0, 1.8], "RPBE": [0.8, 0.8, 9.9, 11.3, 12.2], "log10_prefactor": 18.3}, {"step": "Rh* → Rh(s)", "reaction_energy_eV": {"rev-vdW-DF2": -1.55, "r²SCAN+rVV10": -1.62, "optB88-vdW": -1.47, "RPBE": -1.36}}]}, {"dose": "CH3CH2OH", "sum": "1/4 CH3CH2OH(g) → 1/4 CH2CO(g) + H*", "steps": [{"step": "CH3CH2OH(g) → CH3CH2OH*", "times": "1/4", "rev-vdW-DF2": [-0.75, 0.0, 5.1, 5.0, 5.0], "r²SCAN+rVV10": [-0.95, 0.0, 5.1, 5.0, 5.0], "optB88-vdW": [-0.81, 0.0, 5.1, 5.0, 5.0], "RPBE": [0.05, 0.05, 0.6, 0.9, 1.2]}, {"step": "CH3CH2OH* → CH3CHOH* + H*", "times": "1/4", "rev-vdW-DF2": [-0.14, 0.68, 7.4, 8.4, 9.1], "r²SCAN+rVV10": [-0.23, 0.71, 7.0, 8.1, 8.8], "optB88-vdW": [-0.05, 0.77, 6.4, 7.6, 8.4], "RPBE": [0.11, 0.73, 6.8, 7.9, 8.7], "bonds_at_the_saddle": "C–H 1.54 Å", "log10_prefactor": 14.3}, {"step": "CH3CHOH* → CH3COH* + H*", "times": "1/4", "rev-vdW-DF2": [-0.32, 0.36, 10.2, 10.6, 11.0], "r²SCAN+rVV10": [-0.33, 0.31, 10.7, 11.1, 11.3], "optB88-vdW": [-0.25, 9.0, 9.7, 10.2], "RPBE": [-0.41, 0.5, 8.7, 9.5, 10.0], "bonds_at_the_saddle": "C–H 1.49 Å", "log10_prefactor": 13.9}, {"step": "CH3COH* → CH3CO* + H*", "times": "1/4", "rev-vdW-DF2": [-0.59, 0.46, 10.0, 10.5, 10.9], "r²SCAN+rVV10": [-0.71, 0.5, 9.6, 10.2, 10.7], "optB88-vdW": [-0.57, 0.49, 9.7, 10.3, 10.7], "RPBE": [0.53, 9.3, 9.9, 10.5], "bonds_at_the_saddle": "O–H 1.40 Å", "log10_prefactor": 14.6}, {"step": "CH3CO* → CH2CO* + H*", "times": "1/4", "rev-vdW-DF2": [0.13, 0.73, 5.7, 6.8, 7.6], "r²SCAN+rVV10": [0.04, 0.68, 6.3, 7.3, 8.0], "optB88-vdW": [0.26, 0.86, 4.3, 5.6, 6.6], "RPBE": [0.43, 1.0, 2.9, 4.5, 5.6], "bonds_at_the_saddle": "C–H 1.52 Å", "log10_prefactor": 13.2}, {"step": "CH2CO* → CH2CO(g)", "times": "1/4", "rev-vdW-DF2": [1.78, 1.78, -0.5, 2.7, 4.9], "r²SCAN+rVV10": [2.08, 2.08, -3.7, 0.0, 2.6], "optB88-vdW": [1.71, 1.71, 0.2, 3.3, 5.4], "RPBE": [0.81, 0.81, 9.8, 11.2, 12.1], "log10_prefactor": 18.3}]}]}, "competing_reactions": {"fastest_steps_of_each_reactant_and_ligand": {"Rh(cod)(Cp)*": [{"step": "Rh(cod)(Cp)* → Rh(cyclo[CCHCHCHCH])(cod)* + H*", "values": "as above"}, {"step": "Rh(cod)(Cp)* → Rh(cod)* + (Cp)*", "note": "Its top isn't a converged saddle, but is held where a learned potential's was.", "rev-vdW-DF2": [-2.05, 7.8, 8.6, 9.2], "r²SCAN+rVV10": [-2.19, 0.5, 7.6, 8.4, 9.0], "optB88-vdW": [-2.1, 0.4, 8.7, 9.3, 9.8], "RPBE": [-1.43, 0.6, 6.5, 7.5, 8.2], "log10_prefactor": 12.8}, {"step": "Rh(cod)(Cp)* → Rh(cyclo[CH2CH2CHCHCH2CHCHCH])(Cp)* + H*", "rev-vdW-DF2": [-1.56, 0.83, 5.7, 7.0, 8.0], "r²SCAN+rVV10": [-1.82, 0.88, 5.2, 6.6, 7.6], "optB88-vdW": [-1.47, 0.77, 6.3, 7.5, 8.4], "RPBE": [-0.27, 0.9, 5.0, 6.4, 7.5], "bonds_at_the_saddle": "C–H 1.56 Å", "log10_prefactor": 14.3}, {"step": "Rh(cod)(Cp)* → Rh(cod)Cp(g)", "rev-vdW-DF2": [1.54, 1.54, 1.6, 4.4, 6.3], "r²SCAN+rVV10": [1.93, 1.93, -2.5, 1.0, 3.5], "optB88-vdW": [1.51, 1.51, 2.0, 4.8, 6.6], "RPBE": [-0.18, 0.0, 13.0, 13.1, 13.1], "log10_prefactor": 18.0}], "CH3CH2OH*": [{"step": "CH3CH2OH* → CH3CH2OH(g)", "rev-vdW-DF2": [0.75, 0.75, 8.9, 10.1, 11.0], "r²SCAN+rVV10": [0.95, 0.95, 6.8, 8.4, 9.5], "optB88-vdW": [0.81, 0.81, 8.3, 9.6, 10.5], "RPBE": [-0.05, 0.0, 13.0, 13.1, 13.1], "log10_prefactor": 16.8}, {"step": "CH3CH2OH* → CH3CHOH* + H*", "values": "as above"}, {"step": "CH3CH2OH* → CH3CH2O* + H*", "rev-vdW-DF2": [-0.24, 0.8, 6.5, 7.6, 8.4], "r²SCAN+rVV10": [-0.34, 0.84, 6.0, 7.2, 8.0], "optB88-vdW": [-0.19, 0.85, 6.0, 7.2, 8.0], "RPBE": [-0.02, 0.95, 4.9, 6.2, 7.2], "bonds_at_the_saddle": "O–H 1.54 Å", "log10_prefactor": 14.6}], "cod*": [{"step": "cod* → cyclo[CH2CH2CHCHCH2CHCHCH]* + H*", "rev-vdW-DF2": [-0.63, 0.23, 11.5, 11.7, 11.9], "r²SCAN+rVV10": [-0.7, 0.22, 11.5, 11.7, 11.9], "optB88-vdW": [-0.54, 0.31, 10.6, 11.0, 11.3], "RPBE": [-0.46, 0.35, 10.1, 10.6, 11.0], "bonds_at_the_saddle": "C–H 1.33 Å", "log10_prefactor": 13.7}, {"step": "cod* → cod(g)", "values": "as above"}], "(Cp)*": [{"step": "(Cp)* → cyclo[CCHCHCHCH]* + H*", "rev-vdW-DF2": [0.69, 1.13, 2.8, 4.7, 6.0], "r²SCAN+rVV10": [0.66, 1.16, 2.6, 4.5, 5.9], "optB88-vdW": [0.74, 1.19, 2.3, 4.2, 5.6], "RPBE": [0.74, 1.19, 2.3, 4.2, 5.6], "bonds_at_the_saddle": "C–H 1.71 Å", "log10_prefactor": 14.7}, {"step": "(Cp)* → CHCHCHCHCH*", "rev-vdW-DF2": [0.36, 1.14, 1.6, 3.6, 5.0], "r²SCAN+rVV10": [0.31, 1.17, 1.3, 3.3, 4.8], "optB88-vdW": [0.44, 1.2, 0.9, 3.0, 4.5], "RPBE": [1.23, 0.6, 2.8, 4.3], "bonds_at_the_saddle": "C–C 1.99 Å", "log10_prefactor": 13.6}]}, "the_precursor_alone": {"about": "One dose and purge of the precursor on the clean face at 400 °C, in rev-vdW-DF2's simulation.", "gases_given_off_less_taken_up_per_nm2": {"H2(g)": 7.0, "Rh(cod)Cp(g)": -1.3}, "left_on_each_nm2": {"CCHCHC*": 4.2, "C*": 0.19}, "one_of_its_routes": "Rh(cod)Cp(g) → Rh(s) + 13/4 CCHCHC* + 21/4 H2(g)", "steps": [{"step": "Rh(cod)Cp(g) → Rh(cod)(Cp)*", "values": "as above"}, {"step": "Rh(cod)(Cp)* → Rh(cyclo[CCHCHCHCH])(cod)* + H*", "values": "as above"}, {"step": "Rh(cyclo[CCHCHCHCH])(cod)* → Rh(cod)* + cyclo[CCHCHCHCH]*", "values": "as above"}, {"step": "Rh(cod)* → Rh(cyclo[CH2CH2CHCHCH2CHCHCH])* + H*", "rev-vdW-DF2": [0.12, 0.98, 3.3, 4.9, 6.0], "r²SCAN+rVV10": [0.09, 0.9, 4.1, 5.5, 6.6], "optB88-vdW": [0.18, 1.06, 2.4, 4.2, 5.4], "RPBE": [0.2, 1.36, -0.8, 1.5, 3.2], "bonds_at_the_saddle": "C–H 1.18 Å", "log10_prefactor": 13.5}, {"step": "Rh(cyclo[CH2CH2CHCHCH2CHCHCH])* → Rh* + cyclo[CH2CH2CHCHCH2CHCHCH]*", "note": "Its top is the highest of several saddles.", "rev-vdW-DF2": [0.19, 1.14, 1.4, 3.3, 4.5], "r²SCAN+rVV10": [-0.02, 1.01, 2.8, 4.4, 5.5], "optB88-vdW": [0.3, 1.21, 0.6, 2.6, 4.0], "RPBE": [1.02, 1.96, -7.3, -4.0, -1.6], "bonds_at_the_saddle": "Rh–C 2.02 Å", "log10_prefactor": 13.3}, {"step": "cyclo[CH2CH2CHCHCH2CHCHCH]* → cyclo[CH2CHCHCHCH2CHCHCH]* + H*", "rev-vdW-DF2": [-0.43, 0.4, 9.9, 10.5, 10.9], "r²SCAN+rVV10": [-0.5, 0.38, 10.1, 10.6, 11.0], "optB88-vdW": [-0.34, 0.5, 8.9, 9.6, 10.2], "RPBE": [-0.25, 0.55, 8.4, 9.2, 9.8], "bonds_at_the_saddle": "C–H 1.48 Å", "log10_prefactor": 14.0}, {"step": "cyclo[CH2CHCHCHCH2CHCHCH]* → cyclo[CCHCH2CHCHCHCH2CH]* + H*", "rev-vdW-DF2": [0.06, 0.55, 8.6, 9.4, 10.0], "r²SCAN+rVV10": [0.03, 0.55, 8.5, 9.3, 9.9], "optB88-vdW": [0.13, 0.62, 7.8, 8.7, 9.4], "RPBE": [0.11, 0.61, 7.9, 8.8, 9.5], "bonds_at_the_saddle": "C–H 1.62 Å", "log10_prefactor": 14.2}, {"step": "cyclo[CCHCH2CHCHCHCH2CH]* → cyclo[CCCH2CHCHCHCH2CH]* + H*", "rev-vdW-DF2": [-0.12, 0.45, 9.4, 10.1, 10.5], "r²SCAN+rVV10": [-0.14, 0.46, 9.3, 10.0, 10.4], "optB88-vdW": [-0.06, 0.51, 8.8, 9.5, 10.1], "RPBE": [-0.08, 0.5, 8.9, 9.6, 10.1], "bonds_at_the_saddle": "C–H 1.57 Å", "log10_prefactor": 14.0}, {"step": "cyclo[CCCH2CHCHCHCH2CH]* → cyclo[CCCH2CHCHCCH2CH]* + H*", "rev-vdW-DF2": [-0.08, 0.58, 8.2, 9.0, 9.6], "r²SCAN+rVV10": [-0.11, 0.59, 8.0, 8.9, 9.5], "optB88-vdW": [0.08, 0.73, 6.6, 7.7, 8.5], "RPBE": [0.13, 0.79, 6.0, 7.2, 8.1], "bonds_at_the_saddle": "C–H 1.52 Å", "log10_prefactor": 14.1}, {"step": "cyclo[CCCH2CHCHCCH2CH]* → cyclo[CCCH2CHCHCCHCH]* + H*", "rev-vdW-DF2": [-0.29, 0.53, 9.0, 9.7, 10.3], "r²SCAN+rVV10": [-0.36, 0.49, 9.4, 10.1, 10.6], "optB88-vdW": [-0.18, 0.66, 7.6, 8.6, 9.3], "RPBE": [-0.19, 0.64, 7.9, 8.8, 9.5], "bonds_at_the_saddle": "C–H 1.49 Å", "log10_prefactor": 14.4}, {"step": "cyclo[CCCH2CHCHCCHCH]* → cyclo[CCCHCHCCHCHCH]* + H*", "rev-vdW-DF2": [-0.32, 0.69, 7.0, 8.1, 8.8], "r²SCAN+rVV10": [-0.42, 0.64, 7.4, 8.4, 9.2], "optB88-vdW": [-0.28, 0.76, 6.1, 7.4, 8.3], "RPBE": [-0.28, 0.75, 6.2, 7.5, 8.3], "bonds_at_the_saddle": "C–H 1.48 Å", "log10_prefactor": 14.1}, {"step": "cyclo[CCCHCHCCHCHCH]* → CCHCHCHCCHCHC*", "rev-vdW-DF2": [-0.56, 0.98, 3.1, 4.8, 6.1], "r²SCAN+rVV10": [-0.74, 0.96, 3.2, 4.9, 6.2], "optB88-vdW": [-0.52, 1.02, 2.5, 4.4, 5.7], "RPBE": [-0.53, 1.0, 2.8, 4.6, 5.9], "bonds_at_the_saddle": "C–C 1.95 Å", "log10_prefactor": 13.4}, {"step": "cyclo[CCHCHCHCH]* → CHCHCHCHC*", "rev-vdW-DF2": [-0.57, 0.85, 4.3, 5.8, 6.9], "r²SCAN+rVV10": [-0.67, 0.87, 4.1, 5.6, 6.7], "optB88-vdW": [-0.51, 0.9, 3.8, 5.4, 6.5], "RPBE": [-0.5, 0.89, 3.9, 5.4, 6.6], "bonds_at_the_saddle": "C–C 1.98 Å", "log10_prefactor": 13.3}, {"step": "CHCHCHCHC* → CCHCHCHC* + H*", "rev-vdW-DF2": [-0.23, 0.39, 10.6, 11.1, 11.6], "r²SCAN+rVV10": [-0.3, 0.35, 11.0, 11.5, 11.9], "optB88-vdW": [-0.21, 0.42, 10.2, 10.8, 11.3], "RPBE": [-0.27, 0.37, 10.8, 11.3, 11.7], "bonds_at_the_saddle": "C–H 1.50 Å", "log10_prefactor": 14.5}, {"step": "CCHCHCHC* → CHCHCHC* + C*", "times": "3/4", "rev-vdW-DF2": [0.58, 1.68, -4.7, -1.6, 0.5], "r²SCAN+rVV10": [0.44, 1.68, -4.7, -1.7, 0.5], "optB88-vdW": [0.71, 1.69, -4.8, -1.8, 0.4], "RPBE": [0.76, 1.72, -5.2, -2.0, 0.2], "bonds_at_the_saddle": "C–C 2.31 Å", "log10_prefactor": 13.1}, {"step": "Rh* → Rh(s)", "values": "as above"}, {"step": "CCHCHCHCCHCHC* → CHCHCHC* + CCHCHC*", "times": "5/4", "rev-vdW-DF2": [0.26, 1.37, -0.4, 2.1, 3.9], "r²SCAN+rVV10": [0.2, 1.45, -1.3, 1.3, 3.2], "optB88-vdW": [0.35, 1.34, -0.1, 2.3, 4.1], "RPBE": [0.24, 1.23, 1.1, 3.3, 4.9], "bonds_at_the_saddle": "C–C 1.98 Å", "log10_prefactor": 14.1}, {"step": "CHCHCHC* → CCHCHC* + H*", "times": "2", "rev-vdW-DF2": [-0.25, 0.33, 10.8, 11.2, 11.5], "r²SCAN+rVV10": [-0.31, 0.3, 11.0, 11.4, 11.7], "optB88-vdW": [-0.21, 0.38, 10.2, 10.7, 11.1], "RPBE": [-0.23, 0.36, 10.4, 10.9, 11.3], "bonds_at_the_saddle": "C–H 1.57 Å", "log10_prefactor": 14.1}, {"step": "C* + H* → CH*", "times": "1/2", "rev-vdW-DF2": [-0.28, 0.74, 5.5, 6.9, 7.8], "r²SCAN+rVV10": [-0.17, 0.82, 4.7, 6.2, 7.3], "optB88-vdW": [-0.35, 0.74, 5.5, 6.9, 7.9], "RPBE": [-0.37, 0.73, 5.6, 7.0, 8.0], "bonds_at_the_saddle": "C–H 1.61 Å", "log10_prefactor": 13.4}, {"step": "CH* + C* → CHC*", "times": "1/4", "rev-vdW-DF2": [0.45, 1.33, -1.1, 1.3, 3.1], "r²SCAN+rVV10": [0.57, 1.42, -2.1, 0.5, 2.4], "optB88-vdW": [0.45, 1.31, -1.0, 1.5, 3.2], "RPBE": [0.42, 1.3, -0.8, 1.6, 3.3], "bonds_at_the_saddle": "C–C 2.29 Å", "log10_prefactor": 13.0}, {"step": "CHC* + CH* → CHCHC*", "times": "1/4", "rev-vdW-DF2": [0.07, 1.21, 0.1, 2.3, 3.9], "r²SCAN+rVV10": [0.16, 1.35, -1.4, 1.2, 2.9], "optB88-vdW": [0.0, 1.17, 0.5, 2.7, 4.2], "RPBE": [0.01, 1.19, 0.3, 2.5, 4.1], "bonds_at_the_saddle": "C–C 2.00 Å", "log10_prefactor": 13.0}, {"step": "CCHCHCHC* + CHCHC* → CCHCHCHCCHCHC*", "times": "1/4", "rev-vdW-DF2": [-0.22, 1.1, 1.2, 3.2, 4.7], "r²SCAN+rVV10": [-0.16, 1.21, -0.1, 2.2, 3.8], "optB88-vdW": [-0.2, 1.08, 1.4, 3.4, 4.8], "RPBE": [-0.06, 1.16, 0.5, 2.7, 4.2], "bonds_at_the_saddle": "C–C 2.01 Å", "log10_prefactor": 12.9}, {"step": "2 H* → H2*, with no saddle by assumption", "times": "21/4", "note": "Many starts of H2* fell apart as they relaxed on the learned potential PET-MAD, so the simulation lets it split and rejoin with no saddle, beside any path that has one. DFT didn't test that.", "reaction_energy_eV": {"rev-vdW-DF2": 0.57, "r²SCAN+rVV10": 0.62, "optB88-vdW": 0.53, "RPBE": 0.53}}, {"step": "H2* → H2(g)", "times": "21/4", "rev-vdW-DF2": [9.4, 10.2, 10.7], "r²SCAN+rVV10": [0.65, 0.65, 7.4, 8.6, 9.3], "optB88-vdW": [0.39, 0.39, 10.3, 10.9, 11.3], "RPBE": [0.22, 0.22, 12.0, 12.3, 12.6], "log10_prefactor": 14.3}]}, "by_thermodynamics": {"about": "Each reactant's most favourable overall reaction by itself or with the film, whatever its rate, among the calculated solids and this network's gases, by rev-vdW-DF2's free energy at 300 °C.", "Rh(cod)Cp": {"reaction": "Rh(cod)Cp(g) → Rh(s) + 35/4 C(s) + 17/4 CH4(g)", "electronic energy, and free energy at 200, 300 and 400 °C with each gas at 1 bar, in eV": {"rev-vdW-DF2": [-5.31, -7.59, -8.02, -8.43], "r²SCAN+rVV10": [-5.47, -7.75, -8.17, -8.58], "optB88-vdW": [-5.5, -7.78, -8.2, -8.61], "RPBE": [-4.63, -6.91, -7.34, -7.74]}, "agreement": "The functionals agree on the sign at 300 °C, where they differ by up to 0.86 eV, or 11% of its mean size."}, "CH3CH2OH": {"reaction": "CH3CH2OH(g) → 1/2 CO2(g) + 3/2 CH4(g)", "electronic energy, and free energy at 200, 300 and 400 °C with each gas at 1 bar, in eV": {"rev-vdW-DF2": [-0.68, -1.36, -1.48, -1.6], "r²SCAN+rVV10": [-0.68, -1.36, -1.48, -1.6], "optB88-vdW": [-0.71, -1.4, -1.52, -1.63], "RPBE": [-0.92, -1.61, -1.72, -1.84]}, "agreement": "The functionals agree on the sign at 300 °C, where they differ by up to 0.24 eV, or 15% of its mean size."}}, "decomposition_in_the_gas": {"method": "Single points in Gaussian bases in our DFT code, on PBE0-D3(BJ) structures, for the single steps that a search with the learned potential OrbMol-v2 found likeliest. Saddles have transition-state theory's rates, and bonds that break without one a ceiling, from rejoining at every collision. The rates are for 10 Pa of the vapour in 100 Pa of N2, and are forward ones alone, so less is lost where the products rejoin. Surfaces, chains and routes of several steps aren't counted, and can be far faster. Against 5 measured rates of silanes' and aluminium alkyls' eliminations at high pressure, the rates were off by a mean factor of 18.1 in ωB97M-V, 19.8 in PBE0-D3(BJ) and 86.0 in r²SCAN-D4. As free-energy barriers, in ωB97M-V, 8 differences between them of over 0.2 eV (0.68 on average) were 29% off, and 100% had the right sign. So ωB97M-V missed our pass mark (tenfold, with differences under 50% off and 85% right in sign). No transition metal's rate was checked, nor the slowing at low pressure. These rates aren't in the simulation.", "Rh(cod)Cp": {"fastest_at_400_°C": "Rh(cod)Cp → RhCp + cod", "doubts": ["A cyclic diene can pass its hydrogens to the metal and on to another ligand, or lose them as H2, in several steps, which the total lacks.", "Some of these results are doubtful; see the notes after them."], "log10 of a ceiling on the calculated channels' forward rate per second at 200, 300 and 400 °C": {"ωB97M-V": [-16.3, -9.9, -5.5], "PBE0-D3(BJ)": [-18.6, -11.9, -7.1], "r²SCAN-D4": [-21.1, -14.0, -8.9], "ωB97M(2)": [-23.5, -15.9, -10.6], "CCSD(T)": [-22.4, -15.0, -9.7]}, "notes_on_the_results": {"doubts": ["The fastest channel, Rh(cod)Cp → RhCp + cod, needs a change of spin, so its real rate may be lower by many powers of ten.", "ωB97M-V's energy of Rh(cod)Cp → RhCp + cod is 55 kJ/mol below CCSD(T)'s 396 (both electronic), so the main value is unsure."]}}, "CH3CH2OH": {"fastest_at_400_°C": "CH3CH2OH → C2H4 + H2O", "log10 of the calculated channels' forward rate per second at 200, 300 and 400 °C": {"ωB97M-V": [-16.4, -11.2, -7.5], "PBE0-D3(BJ)": [-16.1, -10.9, -7.2], "r²SCAN-D4": [-14.7, -9.7, -6.2], "ωB97M(2)": [-16.9, -11.6, -7.8], "CCSD(T)": [-17.1, -11.8, -7.9]}}}}, "simulated_growth": {"about": "Simulated every 25 °C. Growth is the metal's atoms a nm² in the last cycle, and counts from 0.15. It's unlimited, as in chemical vapour deposition, if it's over 30 or if a dose of the precursor by itself still deposits over a quarter as much after 200 to 1,900 s of it, on the shared steps, which lack any traps or routes that this cycle's add. That deposit may then still be changing, by tenfold or more. What one reactant deposits otherwise is named at about that share, and etching is a net loss of the metal. Such rates assume an endless supply of gas. Self-limited growth needn't be saturated, since the cycle may clear the residues that stop a reactant by itself. A window is where growth is self-limited, the metal's share of the deposit is within 9 at.% of the film's, the precursor doesn't go on depositing with its residues, and no foreign solid is named. One is named only if it's favoured at the end of every dose (in unlimited growth, of the precursor's), among the elements and the incomplete set of compounds, nearly all binary, that were calculated. The face also has to hold over one atom a nm² of each of its foreign elements, even if only in whole ligands, so a solid may be favoured within a window too. Of several, the one that gains most for each of its atoms is named, though another may be more stable. All four functionals put every checked deposition from a halide, a carbonyl or RuO4 too far uphill, by about half of its enthalpy's mean size, so a lack of growth, or etching, may be false even where they agree.", "doubt": "The precursor's carbon has no sink in the model's main runs, so any that stays shuts the face, and limits the growth by assumption. A lack of deposition by the precursor alone, or a window's upper end, is therefore no sign that it's stable. In the other limit, if its carbon can also become graphite with no barrier, which may be too easy, the precursor alone first goes on depositing at 375 °C in rev-vdW-DF2. Only bare C atoms and chains become graphite, so any other fragments can jam the face, and delay that by over 100 K.", "rev-vdW-DF2": {"outcomes": {"50 to 650 °C": "no growth of Rh, with solid C favoured"}, "°C": [100, 150, 200, 250, 300, 350, 400], "Rh in a cycle": [0, 0, 0, 0, 0, 0, 0], "Rh from the precursor alone, with no sink for its carbon": [0, 0, 0, 0, 0, 0, 0], "Rh from the precursor alone, if its residues can form solids, and its carbon graphite, with no barrier": [0, 0, 0, 0, 0, 0, 1.6], "C left in broken ligands by its first dose": [8.2, 8.2, 9.7, 18, 18, 18, 17], "at_400_°C_where_the_cycles_give_no_growth": {"left_on_each_nm2": {"CCHCHC*": 4.4}, "most_limiting_step": "C2H2* → C2H2(g), in the dose and purge of CH3CH2OH. Its barrier on the bare face is 2.86 eV. Made ten times faster both ways, it raises the growth a few cycles later from 5.4e-06 to 1e-05, the most of 25 tried that pile up no residue. Over the last 20 of 200 more cycles the mean growth is 5.2e-05 with that haste, and 5.2e-06 without."}}, "r²SCAN+rVV10": {"outcomes": {"50 to 650 °C": "no growth of Rh, with solid C favoured"}, "°C": [100, 150, 200, 250, 300, 350, 400], "Rh in a cycle": [0, 0, 0, 0, 0, 0, 0], "Rh from the precursor alone, with no sink for its carbon": [0, 0, 0, 0, 0, 0, 0], "Rh from the precursor alone, if its residues can form solids, and its carbon graphite, with no barrier": [0, 0, 0, 0, 0, 0, 0.73], "C left in broken ligands by its first dose": [8.3, 8.7, 10, 18, 18, 18, 18], "at_400_°C_where_the_cycles_give_no_growth": {"left_on_each_nm2": {"CCHCHC*": 4.4}}}, "optB88-vdW": {"outcomes": {"50 to 625 °C": "no growth of Rh, with solid C favoured", "650 °C": "unlimited growth, with solid C favoured"}, "°C": [100, 150, 200, 250, 300, 350, 400], "Rh in a cycle": [0, 0, 0, 0, 0, 0, 0], "Rh from the precursor alone, with no sink for its carbon": [0, 0, 0.023, 0, 0, 0, 0], "Rh from the precursor alone, if its residues can form solids, and its carbon graphite, with no barrier": [0, 0, 0.023, 0, 0, 0.0087, 0.7], "C left in broken ligands by its first dose": [8.4, 8.6, 9.2, 18, 18, 18, 18], "at_400_°C_where_the_cycles_give_no_growth": {"left_on_each_nm2": {"CCHCHC*": 4.3, "CCHCHCHCCHCHC*": 0.11}}}, "RPBE": {"outcomes": {"50 to 375 °C": "no growth of Rh", "400 to 650 °C": "no growth of Rh, with solid C favoured"}, "°C": [100, 150, 200, 250, 300, 350, 400], "Rh in a cycle": [0, 0, 0, 0, 0, 0, 0], "Rh from the precursor alone, with no sink for its carbon": [0, 0, 0, 0, 0, 0, 0], "Rh from the precursor alone, if its residues can form solids, and its carbon graphite, with no barrier": [0, 0, 0, 0, 0, 0, 0], "C left in broken ligands by its first dose": [0, 0, 0, 0, 0, 0, 0], "at_400_°C_where_the_cycles_give_no_growth": {"left_on_each_nm2": {"C*": 1.1}, "most_limiting_step": "The face is still slowly filling with C, of which the doses remove less than they bring."}}, "rev-vdW-DF2, if every adsorbate crowds every other": {"50 to 650 °C": "no growth of Rh, with solid C favoured"}}, "one_simulated_cycle": {"about": "Cycle 100 of rev-vdW-DF2's simulation at 400 °C, on each nm². Only the largest amounts are given.", "doses": [{"dose": "Rh(cod)Cp", "gases_given_off_less_taken_up": {}, "left_after_its_purge": {"CCHCHC*": 4.4}}, {"dose": "CH3CH2OH", "gases_given_off_less_taken_up": {"H2(g)": 0.012, "CH3CH2OH(g)": -0.0085}, "left_after_its_purge": {"CCHCHC*": 4.4}}]}, "simulated_window_up_to_400_°C": {"rev-vdW-DF2": "none", "r²SCAN+rVV10": "none", "optB88-vdW": "none", "RPBE": "none", "agreement": "No functional has one.", "rev-vdW-DF2, if every adsorbate crowds every other": "none"}}